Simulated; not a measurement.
{"series": "Core levels of the products of the adsorption of fluorinating gases on bare Cu(111)", "what_changes": "the gas", "about": "These values are gathered from the members' own records, and the series may have further members that aren't given here. A pair of members is compared in the methods that have both. The methods disagree on it if two put it in opposite orders, each by more than any stated margin, and it's otherwise too close to tell if one is within that margin. Signs are counted likewise. A percentage is null where the mean size is within the margin. Agreement between methods doesn't show that they're right.", "quantities": [{"quantity": "F 1s binding energy from the Fermi level, in eV", "methods_and_checks": ["Plane-wave PAW DFT in VASP 6.6.1, as the difference of total energies with and without a core hole, corrected on a surface for the hole's periodic images. Each functional takes the same structure, which r²SCAN+rVV10 in our DFT code relaxed, mostly from a learned potential's proposal. Each element's binding energies are tied to one measured line, so the functionals' agreement on their size shows little, and it's their changes between members that test them. The runs have a frozen core, and on our test molecules r²SCAN's 2p shifts of Al, Si, P and S were on average 6 to 7% larger than all-electron PySCF's, by up to 0.6 eV, and some metals' were off by as large a share or more. A small shift whose initial- and final-state parts nearly cancel can be off by a larger one. A member with unlike atoms of an element gives the sort that its note names. Unless the quantity names an element, that atom can be of another element from one member to the next, as the one that binds comes first. Outside metals each face has its own zero, its vacuum level, so a change of binding energy between faces includes that of their potentials, and spectra wouldn't show it as it stands. Members can differ in their site and coverage, and their own records have the known errors."], "members": [{"member": "F2", "note": "1s of F, bonded to 3 Cu of the surface; its sort is unchecked against measurements", "r²SCAN": 683.02, "RPBE": 683.04, "PBEsol": 683.12}, {"member": "NF3", "note": "1s of F, bonded to 3 Cu of the surface; its sort is unchecked against measurements", "r²SCAN": 682.98, "RPBE": 683.01, "PBEsol": 683.08}, {"member": "SF6", "note": "1s of F, bonded to 2 Cu of the surface; its sort is unchecked against measurements", "r²SCAN": 683.2, "RPBE": 683.17, "PBEsol": 683.25}, {"member": "ClF", "note": "1s of F, bonded to 3 Cu of the surface; its sort is unchecked against measurements", "r²SCAN": 683.09, "RPBE": 683.11, "PBEsol": 683.19}, {"member": "BrF3", "note": "1s of F, bonded to 3 Cu of the surface; its sort is unchecked against measurements", "r²SCAN": 683.04, "RPBE": 683.07, "PBEsol": 683.14}, {"member": "XeF2", "note": "1s of F, bonded to 3 Cu of the surface; its sort is unchecked against measurements", "r²SCAN": 683.06, "RPBE": 683.08, "PBEsol": 683.15}, {"member": "FNO", "note": "1s of F, bonded to 3 Cu of the surface; its sort is unchecked against measurements", "r²SCAN": 683.08, "RPBE": 683.11, "PBEsol": 683.18}], "agreement": {"margin": 0.1, "all methods": {"on_each_member's_sign": {"agree": 7, "disagree": 0}, "on_each_pair's_order": {"agree": 2, "disagree": 0, "too_close_to_tell": 19}}, "RPBE against r²SCAN": {"on_each_member's_sign": {"agree": 7, "disagree": 0}, "on_each_pair's_order": {"agree": 2, "disagree": 0, "too_close_to_tell": 19}, "mean_difference": 0.0171, "mean_absolute_difference_as_percent_of_the_mean_size": 0.0, "mean_absolute_difference_in_changes_between_members_as_percent_of_their_mean_size": null}, "PBEsol against r²SCAN": {"on_each_member's_sign": {"agree": 7, "disagree": 0}, "on_each_pair's_order": {"agree": 4, "disagree": 0, "too_close_to_tell": 17}, "mean_difference": 0.0914, "mean_absolute_difference_as_percent_of_the_mean_size": 0.0, "mean_absolute_difference_in_changes_between_members_as_percent_of_their_mean_size": null}}}, {"quantity": "shift of the named atom's line from the free molecule's, in eV", "methods_and_checks": ["Plane-wave PAW DFT in VASP 6.6.1, as the difference of total energies with and without a core hole, corrected on a surface for the hole's periodic images. Each functional takes the same structure, which r²SCAN+rVV10 in our DFT code relaxed, mostly from a learned potential's proposal. Each element's binding energies are tied to one measured line, so the functionals' agreement on their size shows little, and it's their changes between members that test them. The runs have a frozen core, and on our test molecules r²SCAN's 2p shifts of Al, Si, P and S were on average 6 to 7% larger than all-electron PySCF's, by up to 0.6 eV, and some metals' were off by as large a share or more. A small shift whose initial- and final-state parts nearly cancel can be off by a larger one. A member with unlike atoms of an element gives the sort that its note names. Unless the quantity names an element, that atom can be of another element from one member to the next, as the one that binds comes first. Outside metals each face has its own zero, its vacuum level, so a change of binding energy between faces includes that of their potentials, and spectra wouldn't show it as it stands. Members can differ in their site and coverage, and their own records have the known errors."], "members": [{"member": "F2", "note": "1s of F, bonded to 3 Cu of the surface; counted from free F2's F bonded to F; its sort is unchecked against measurements", "r²SCAN": -8.88, "RPBE": -9.02, "PBEsol": -8.8}, {"member": "NF3", "note": "1s of F, bonded to 3 Cu of the surface; counted from free NF3's F bonded to N; its sort is unchecked against measurements", "r²SCAN": -6.96, "RPBE": -6.97, "PBEsol": -6.77}, {"member": "SF6", "note": "1s of F, bonded to 2 Cu of the surface; counted from free SF6's F bonded to S; its sort is unchecked against measurements", "r²SCAN": -6.83, "RPBE": -6.81, "PBEsol": -6.62}, {"member": "ClF", "note": "2p3/2 of Cl, bonded to 3 Cu of the surface; counted from free ClF's Cl bonded to F; its sort is unchecked against measurements", "r²SCAN": -6.21, "RPBE": -6.29, "PBEsol": -6.06}, {"member": "BrF3", "note": "3d5/2 of Br, bonded to 3 Cu of the surface; counted from free BrF3's Br bonded to 3 F; its sort is unchecked against measurements", "r²SCAN": -8.54, "RPBE": -8.38, "PBEsol": -8.16}, {"member": "XeF2", "note": "1s of F, bonded to 3 Cu of the surface; counted from free XeF2's F bonded to Xe; its sort is unchecked against measurements", "r²SCAN": -3.43, "RPBE": -3.59, "PBEsol": -3.39}, {"member": "FNO", "note": "1s of F, bonded to 3 Cu of the surface; counted from free FNO's F bonded to N; its sort is unchecked against measurements", "r²SCAN": -3.9, "RPBE": -4.08, "PBEsol": -3.87}], "agreement": {"margin": 0.1, "all methods": {"on_each_member's_sign": {"agree": 7, "disagree": 0}, "on_each_pair's_order": {"agree": 21, "disagree": 0}}, "RPBE against r²SCAN": {"on_each_member's_sign": {"agree": 7, "disagree": 0}, "on_each_pair's_order": {"agree": 21, "disagree": 0}, "mean_difference": -0.0557, "mean_absolute_difference_as_percent_of_the_mean_size": 1.7, "mean_absolute_difference_in_changes_between_members_as_percent_of_their_mean_size": 5.7}, "PBEsol against r²SCAN": {"on_each_member's_sign": {"agree": 7, "disagree": 0}, "on_each_pair's_order": {"agree": 21, "disagree": 0}, "mean_difference": 0.154, "mean_absolute_difference_as_percent_of_the_mean_size": 2.4, "mean_absolute_difference_in_changes_between_members_as_percent_of_their_mean_size": 5.7}}}, {"quantity": "shift from the substrate's own line, of a surface atom that the species has changed, in eV", "methods_and_checks": ["Plane-wave PAW DFT in VASP 6.6.1, as the difference of total energies with and without a core hole, corrected on a surface for the hole's periodic images. Each functional takes the same structure, which r²SCAN+rVV10 in our DFT code relaxed, mostly from a learned potential's proposal. Each element's binding energies are tied to one measured line, so the functionals' agreement on their size shows little, and it's their changes between members that test them. The runs have a frozen core, and on our test molecules r²SCAN's 2p shifts of Al, Si, P and S were on average 6 to 7% larger than all-electron PySCF's, by up to 0.6 eV, and some metals' were off by as large a share or more. A small shift whose initial- and final-state parts nearly cancel can be off by a larger one. A member with unlike atoms of an element gives the sort that its note names. Unless the quantity names an element, that atom can be of another element from one member to the next, as the one that binds comes first. Outside metals each face has its own zero, its vacuum level, so a change of binding energy between faces includes that of their potentials, and spectra wouldn't show it as it stands. Members can differ in their site and coverage, and their own records have the known errors."], "members": [{"member": "F2", "note": "2p3/2 of surface Cu bonded to 9 Cu, and to F of the species; its sort is unchecked against measurements", "r²SCAN": -0.45, "RPBE": -0.46, "PBEsol": -0.46}, {"member": "NF3", "note": "2p3/2 of surface Cu bonded to 9 Cu, and to N of the species; its sort is unchecked against measurements", "r²SCAN": -0.1, "RPBE": -0.09, "PBEsol": -0.08}, {"member": "SF6", "note": "2p3/2 of surface Cu bonded to 9 Cu, and to F of the species; its sort is unchecked against measurements", "r²SCAN": -0.39, "RPBE": -0.4, "PBEsol": -0.4}, {"member": "ClF", "note": "2p3/2 of surface Cu bonded to 9 Cu, and to F of the species; its sort is unchecked against measurements", "r²SCAN": -0.44, "RPBE": -0.45, "PBEsol": -0.45}, {"member": "BrF3", "note": "2p3/2 of surface Cu bonded to 9 Cu, and to F of the species; its sort is unchecked against measurements", "r²SCAN": -0.42, "RPBE": -0.43, "PBEsol": -0.43}, {"member": "XeF2", "note": "2p3/2 of surface Cu bonded to 9 Cu, and to F of the species; its sort is unchecked against measurements", "r²SCAN": -0.43, "RPBE": -0.44, "PBEsol": -0.44}, {"member": "FNO", "note": "2p3/2 of surface Cu bonded to 9 Cu, and to N of the species; its sort is unchecked against measurements", "r²SCAN": 0.04, "RPBE": 0.04, "PBEsol": 0.05}], "agreement": {"margin": 0.1, "all methods": {"on_each_member's_sign": {"agree": 5, "disagree": 0, "too_close_to_tell": 2}, "on_each_pair's_order": {"agree": 11, "disagree": 0, "too_close_to_tell": 10}}, "RPBE against r²SCAN": {"on_each_member's_sign": {"agree": 5, "disagree": 0, "too_close_to_tell": 2}, "on_each_pair's_order": {"agree": 11, "disagree": 0, "too_close_to_tell": 10}, "mean_difference": -0.00571, "mean_absolute_difference_as_percent_of_the_mean_size": 2.6, "mean_absolute_difference_in_changes_between_members_as_percent_of_their_mean_size": 3.7}, "PBEsol against r²SCAN": {"on_each_member's_sign": {"agree": 5, "disagree": 0, "too_close_to_tell": 2}, "on_each_pair's_order": {"agree": 11, "disagree": 0, "too_close_to_tell": 10}, "mean_difference": -0.00286, "mean_absolute_difference_as_percent_of_the_mean_size": 3.5, "mean_absolute_difference_in_changes_between_members_as_percent_of_their_mean_size": 5.9}}}, {"quantity": "N 1s binding energy from the Fermi level, in eV", "methods_and_checks": ["Plane-wave PAW DFT in VASP 6.6.1, as the difference of total energies with and without a core hole, corrected on a surface for the hole's periodic images. Each functional takes the same structure, which r²SCAN+rVV10 in our DFT code relaxed, mostly from a learned potential's proposal. Each element's binding energies are tied to one measured line, so the functionals' agreement on their size shows little, and it's their changes between members that test them. The runs have a frozen core, and on our test molecules r²SCAN's 2p shifts of Al, Si, P and S were on average 6 to 7% larger than all-electron PySCF's, by up to 0.6 eV, and some metals' were off by as large a share or more. A small shift whose initial- and final-state parts nearly cancel can be off by a larger one. A member with unlike atoms of an element gives the sort that its note names. Unless the quantity names an element, that atom can be of another element from one member to the next, as the one that binds comes first. Outside metals each face has its own zero, its vacuum level, so a change of binding energy between faces includes that of their potentials, and spectra wouldn't show it as it stands. Members can differ in their site and coverage, and their own records have the known errors."], "members": [{"member": "NF3", "note": "1s of N in FN, bonded to F, and to 3 Cu of the surface; its sort is unchecked against measurements", "r²SCAN": 397.9, "RPBE": 397.99, "PBEsol": 398.25}, {"member": "FNO", "note": "1s of N in NO, bonded to O, and to 3 Cu of the surface; its sort is unchecked against measurements", "r²SCAN": 399.33, "RPBE": 399.33, "PBEsol": 399.6}], "agreement": {"margin": 0.1, "all methods": {"on_each_member's_sign": {"agree": 2, "disagree": 0}, "on_each_pair's_order": {"agree": 1, "disagree": 0}}, "RPBE against r²SCAN": {"on_each_member's_sign": {"agree": 2, "disagree": 0}, "on_each_pair's_order": {"agree": 1, "disagree": 0}, "mean_difference": 0.045, "mean_absolute_difference_as_percent_of_the_mean_size": 0.0, "mean_absolute_difference_in_changes_between_members_as_percent_of_their_mean_size": 6.3}, "PBEsol against r²SCAN": {"on_each_member's_sign": {"agree": 2, "disagree": 0}, "on_each_pair's_order": {"agree": 1, "disagree": 0}, "mean_difference": 0.31, "mean_absolute_difference_as_percent_of_the_mean_size": 0.1, "mean_absolute_difference_in_changes_between_members_as_percent_of_their_mean_size": 5.6}}}]}